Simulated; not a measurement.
{"material": "IrAl", "structure_type": "CsCl type", "space_group": "Pm-3m (221)", "method": "Plane-wave PAW DFT, on a perfect, fully ordered crystal. r²SCAN, PBEsol and RPBE each relaxed it at 0 K within its space group, and searched its primitive cell for a lower electronic or magnetic state. Each keeps its own lattice. The main method is r²SCAN, whose lattice and moments any further method takes, with no such search. Spin–orbit coupling is left out unless it's named. Each film or square line is a flawless single crystal at 295 K, with the bulk's bands, and with walls that are assumed to scatter every electron diffusely. Grain boundaries, liners, surface states and confinement are left out, so the narrowest widths only show that model's limit. It's solved in the relaxation-time approximation, in which each state takes the transport time of the nearest patch of the Fermi surface in the bulk's full Boltzmann solution for scattering by phonons. A mean is over 192 evenly spread orientations, as for long grains in series.", "lab_check": "This model passed its lab check on elemental metals' films. With diffuse faces the main method differed from 16 measured rises in resistivity of thin single-crystal films, of 6 elemental metals and nearly all from one laboratory, by 39% on average (12 too low), where our limit for passing is 50%, and gave about half of the one magnet's. It differed from 12 less certain values by a factor of 1.5 on average. An earlier study of this model missed a stricter limit on more films. Lines are unchecked. No compound has a firm check.", "conventional_cell_by_method": {"r²SCAN": {"a_A": 2.9936}, "PBEsol": {"a_A": 2.9892}, "RPBE": {"a_A": 3.0313}}, "primitive_cell_in_r²SCAN": {"vectors_A": [[2.9936, 0.0, 0.0], [0.0, 2.9936, 0.0], [0.0, 0.0, 2.9936]], "fractional_sites": [["Ir", 0.0, 0.0, 0.0], ["Al", 0.5, 0.5, 0.5]]}, "largest_difference_from_a_fuller_solution_on_the_Cartesian_axes_at_5_to_20_nm_percent": {"r²SCAN": 1.0, "PBEsol": 0.9, "RPBE": 0.7, "r²SCAN with spin–orbit coupling": 0.8}, "widths_nm": [2, 3, 4, 5, 7, 10, 15, 20, 30, 50], "mean_resistivity_uohm_cm": {"r²SCAN": {"bulk": 3.15, "film": [45.4, 33.8, 27.6, 23.7, 19.0, 15.1, 11.9, 10.1, 8.17, 6.42], "line": [120.0, 83.0, 64.3, 53.0, 39.9, 29.9, 21.9, 17.7, 13.4, 9.64]}, "PBEsol": {"bulk": 3.23, "film": [43.9, 32.7, 26.8, 23.0, 18.4, 14.7, 11.6, 9.88, 8.02, 6.34], "line": [114.0, 79.3, 61.5, 50.8, 38.3, 28.7, 21.1, 17.1, 12.9, 9.37]}, "RPBE": {"bulk": 3.63, "film": [45.2, 33.8, 27.7, 23.9, 19.2, 15.4, 12.2, 10.4, 8.49, 6.77], "line": [115.0, 80.2, 62.4, 51.6, 39.0, 29.4, 21.7, 17.6, 13.4, 9.81]}, "r²SCAN with spin–orbit coupling": {"bulk": 4.37, "film": [50.8, 38.1, 31.3, 27.0, 21.8, 17.5, 13.9, 12.0, 9.82, 7.89], "line": [128.0, 89.1, 69.4, 57.4, 43.5, 32.8, 24.3, 19.8, 15.2, 11.2]}}, "least_and_most_of_the_orientations_tried_in_r²SCAN_uohm_cm": {"film": {"5 nm": [17.5, 37.3], "10 nm": [12.0, 21.4], "20 nm": [8.57, 12.8]}, "line": {"5 nm": [44.9, 63.2], "10 nm": [25.7, 34.4], "20 nm": [15.5, 19.5]}}, "by_top_face_in_r²SCAN_uohm_cm": {"(001), with the current along [100]": {"film": {"5 nm": 37.3, "10 nm": 21.4, "20 nm": 12.8}, "line": {"5 nm": 63.2, "10 nm": 34.4, "20 nm": 19.5}}, "(001), with the current at right angles to [100]": {"film": {"5 nm": 37.3, "10 nm": 21.4, "20 nm": 12.8}, "line": {"5 nm": 63.1, "10 nm": 34.3, "20 nm": 19.5}}, "(110), with the current along [001]": {"film": {"5 nm": 17.5, "10 nm": 12.0, "20 nm": 8.57}, "line": {"5 nm": 62.1, "10 nm": 33.7, "20 nm": 19.1}}, "(110), with the current at right angles to [001]": {"film": {"5 nm": 22.8, "10 nm": 15.1, "20 nm": 10.4}, "line": {"5 nm": 59.1, "10 nm": 33.2, "20 nm": 19.4}}, "(111), with the current along [10-1]": {"film": {"5 nm": 25.8, "10 nm": 16.4, "20 nm": 10.8}, "line": {"5 nm": 59.0, "10 nm": 33.1, "20 nm": 19.3}}, "(111), with the current at right angles to [10-1]": {"film": {"5 nm": 25.8, "10 nm": 16.4, "20 nm": 10.8}, "line": {"5 nm": 49.3, "10 nm": 28.1, "20 nm": 16.8}}}, "mean_resistivity_of_a_10_nm_line": {"range_across_methods_as_percent_of_their_mean": 14.0, "over_copper's_in_the_same_functional": {"r²SCAN": 3.68, "PBEsol": 3.58, "RPBE": 3.39, "r²SCAN with spin–orbit coupling": 4.04}}, "mean_resistivity_of_a_5_nm_line": {"range_across_methods_as_percent_of_their_mean": 12.0, "over_copper's_in_the_same_functional": {"r²SCAN": 3.65, "PBEsol": 3.54, "RPBE": 3.34, "r²SCAN with spin–orbit coupling": 3.95}}, "run_times": ["r²SCAN relaxation of the crystal, with a search for lower electronic states, in the DFT code (2 atoms): 21 s on 16 vCPUs (AMD EPYC).", "PBEsol relaxation of the crystal, with a search for lower electronic states, in the DFT code (2 atoms): 9 s on 32 vCPUs (AMD EPYC).", "RPBE relaxation of the crystal, with a search for lower electronic states, in the DFT code (2 atoms): 10 s on 32 vCPUs (AMD EPYC).", "r²SCAN phonons and phonon-limited resistivity, in the DFT code (2 atoms): 141 s on 32 vCPUs (AMD EPYC).", "PBEsol phonons and phonon-limited resistivity, in the DFT code (2 atoms): 55 s on 32 vCPUs (AMD EPYC).", "RPBE phonons and phonon-limited resistivity, in the DFT code (2 atoms): 70 s on 32 vCPUs (AMD EPYC).", "r²SCAN with spin–orbit coupling phonons and phonon-limited resistivity, in the DFT code (2 atoms): 356 s on 32 vCPUs (AMD EPYC)."]}